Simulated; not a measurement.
{"formula": "ZnO", "space_group": "P6_3mc", "property": "an insulator's onset of absorption, refractive index and limiting solar efficiency", "method": {"name": "an absorption spectrum, starting from the crystal as relaxed in r²SCAN", "program": "dft", "settings": {"gap": "own", "wavelength": 589, "thickness": 500}, "run_in": "r²SCAN", "by_quantity": ["optical gap: r²SCAN with independent particles and r²SCAN's gap, where absorption reaches 1 per μm", "birefringence: r²SCAN with independent particles and r²SCAN's gap, at long wavelengths; in size", "electronic permittivity: r²SCAN with independent particles and r²SCAN's gap; a mean over directions", "refractive index: r²SCAN with independent particles and r²SCAN's gap, at long wavelengths; a mean over directions"], "in_general": "Direct transitions are summed as independent particles, usually on r²SCAN's bands, and all are moved by one shift, to the chosen method's least direct gap. Excitons, local fields, phonons and spin–orbit coupling are left out. Abbe numbers are typically a quarter too high, and absorption near the edge is often only half the measured. The DFT code gives the shifted dielectric function and the gap's transitions, from few k-points, since it interpolates by k·p theory. Our own scripts work out the absorption, indices, Kane energy and a film's limiting efficiency under NREL's ASTM G173 spectrum."}, "structure": {"cell": {"a": 3.236, "c": 5.21}, "sites": [["Zn", "2b", "1/3", "2/3", 0], ["O", "2b", "1/3", "2/3", 0.3798]], "relaxed_in": "r²SCAN", "starting_structure": "a measured one from the Crystallography Open Database"}, "values": {"photon_energy_at_which_absorption_reaches_1_per_μm_in_eV": 1.28, "height_of_the_onset_of_absorption_above_the_band_gap_in_eV": 0.05, "Kane_energy_of_the_transition_across_the_least_direct_gap_in_eV": 3.18, "spread_of_the_onset_of_absorption_between_polarisations_in_eV": 0.09, "absorption_coefficient_at_589_nm_in_per_μm": 6.63, "limiting_solar_efficiency_of_a_film_500_nm_thick_in_%": 31.4, "refractive_index_at_589_nm": 2.1, "refractive_index_at_589_nm_if_that_lies_below_the_direct_gap": null, "long-wave_refractive_index_by_independent_particles": 2.09, "electronic_permittivity_by_independent_particles": 4.37, "birefringence_at_589_nm": 0.053, "birefringence_at_589_nm_if_that_lies_below_the_direct_gap": null, "long-wave_birefringence_by_independent_particles": 0.01, "Abbe_number": null}, "notes_on_the_results": {"notes": ["Optical spectrum by independent particles, in the DFT code with r²SCAN, without excitons, local fields, phonons or spin–orbit coupling. The least direct gap is the same as in r²SCAN, 1.24 eV. That is also its band gap.", "The transition across r²SCAN's least direct gap, at Γ, is allowed: its Kane energy 2|p|²/m is 3.18 eV, as a mean over polarisations (4.8 across c and 0.00 along c). That is summed over the 2 transitions within about 0.03 eV of the lowest. Another strong one lies only 0.10 eV higher, and isn't counted.", "Averaged over polarisations, absorption reaches 1 per μm (10⁴ cm⁻¹) at 1.28 eV, which is 0.05 eV above the band gap of 1.24 eV, and 10 per μm at 3.17 eV. At 589 nm (2.10 eV) it is 6.6 per μm.", "Some polarisation reaches 1 per μm at 1.26 eV, and at 1.35 eV all of them do, a spread of 0.09 eV. By axis, it is first reached at 1.26 eV across c and 1.35 eV along c.", "Up to 8 eV, the mean ε₂ has a peak of 2.7 at 7.3 eV.", "With the ions held, the mean permittivity is 4.37 in the static limit, for a long-wave index of 2.09 and a birefringence of 0.010. At 589 nm the mean refractive index is 2.10 (2.08 across c and 2.13 along c), with a birefringence of 0.053. That photon's energy lies above the direct gap, so the index there is the real part of a complex one, and can change fast with the wavelength. The mean index doesn't rise from 656 nm to 486, where it is 2.14 and 2.03, so it has no Abbe number.", "Sunlight (AM1.5G) offers 38.2 mA/cm² above the band gap of 1.24 eV, of which a film 500 nm thick on a mirror, with no reflection at its front, absorbs 36.2. With only the radiative loss of a perfect absorber with that gap, the film's efficiency would be 31.4%."]}, "run_times": {"this_calculation": ["r²SCAN single point with independent-particle optics, 2 runs (4 atoms, 486 k-points): 9 s (1 k-point for the optics, 6 empty bands) and 26 s (12 empty bands) on 4 vCPUs (Intel Xeon)."]}}